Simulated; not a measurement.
{"formula": "Sr2CaSe3", "space_group": "P-3m1", "property": "Seebeck coefficient against doping and temperature", "of": {"carriers": "holes"}, "method": {"name": "Boltzmann equation at a constant relaxation time, on r²SCAN's bands with spin–orbit coupling and without rVV10", "program": "The DFT code and BoltzTraP2 26.3.1", "known_error": "In our only tests with gaps over 1 eV in r²SCAN, on three oxides and TiCoSb, whose gaps reach 2.2 eV, it fell short of all 14 measured coefficients, typically by a third. Our checks add no k-points between the lines that a note describes, so a value can occasionally be off by several times what they show, above all where many bands cross near an edge, as in a supercell."}, "notes": ["Each mass is that of one parabolic band with as many holes and the same conductivity or Seebeck coefficient.", "The values without an axis are for grains of all orientations side by side.", "While one sign of carrier conducts, the coefficient depends on how the relaxation time changes with energy, and not on its length. The second set of values has scattering in proportion to the density of states, which in doped crystals missed measurements by more, nearly always falling short, and sometimes had the wrong sign.", "The highest power factor is sought among the dopings of 10¹⁷ to 10²¹ per cm³ that give the coefficient the carriers' own sign, and leave the Fermi level within 0.5 eV of the gap.", "Doping only moves the Fermi level in the static crystal's bands, which is crude at 10²¹ per cm³. Phonon drag and polarons are left out, and whether the crystal can be so doped or so heated isn't calculated.", "The remaining notes are on the crystal's structure and ground state.", "The gap in r²SCAN+rVV10 is typically 20 to 30% too narrow, by our tests."], "structure": {"cell": {"a": 4.334, "c": 10.627}, "sites": [["Sr", "2d", "1/3", "2/3", 0.328], ["Ca", "1a", 0, 0, 0], ["Se", "1b", 0, 0, 0.5], ["Se", "2d", "1/3", "2/3", 0.8446]], "relaxed_in": "r²SCAN+rVV10", "starting_structure": "a calculated one from the Open Quantum Materials Database"}, "values": {"net_doping_per_cm3": [1e+18, 1e+19, 1e+20, 1e+21], "seebeck_coefficient_microvolt_per_K": {"300 K": [496, 301, 128, 35], "600 K": [592, 395, 206, 69], "900 K": [651, 453, 261, 105]}, "seebeck_coefficient_with_scattering_by_density_of_states_microvolt_per_K": {"300 K": [433, 242, 85, 6], "600 K": [530, 333, 148, 17], "900 K": [583, 386, 194, 36]}, "seebeck_coefficient_by_axis_microvolt_per_K": {"a": {"300 K": [498, 303, 128, 37], "600 K": [593, 396, 208, 75], "900 K": [654, 457, 264, 112]}, "c": {"300 K": [493, 299, 128, 31], "600 K": [590, 393, 204, 57], "900 K": [644, 446, 253, null]}}, "conductivity_over_relaxation_time_1e18_per_ohm_m_s": {"300 K": [0.039, 0.39, 3.7, 27], "600 K": [0.035, 0.35, 3.4, 25], "900 K": [0.031, 0.31, 3.0, 23]}, "conductivity_over_relaxation_time_by_axis_1e18_per_ohm_m_s": {"a": {"300 K": [0.039, 0.39, 3.7, 27], "600 K": [0.035, 0.35, 3.4, 26], "900 K": [0.031, 0.31, 3.0, 24]}, "c": {"300 K": [0.04, 0.4, 3.7, 27], "600 K": [0.035, 0.35, 3.4, 24], "900 K": [0.031, 0.31, 2.9, 21]}}, "fermi_level_below_the_valence_band_top_eV": {"300 K": [-0.08, -0.02, 0.07, 0.29], "600 K": [-0.22, -0.1, 0.03, 0.27], "900 K": [-0.39, -0.21, -0.02, 0.25]}, "conductivity_mass_in_electron_masses": {"300 K": [0.72, 0.72, 0.76, 1.1], "600 K": [0.8, 0.81, 0.84, 1.1], "900 K": [0.91, 0.91, 0.94, 1.2]}, "seebeck_mass_in_electron_masses": {"300 K": [1.0, 1.0, 1.1, 1.2], "600 K": [1.1, 1.1, 1.1, 1.2], "900 K": [1.1, 1.1, 1.1, 1.3]}, "highest_power_factor_over_relaxation_time_1e10_W_per_m_K2_s": {"300 K": 6.1, "600 K": 16, "900 K": 27}, "doping_at_that_power_factor_per_cm3": {"300 K": 9e+19, "600 K": 3e+20, "900 K": 5e+20}, "seebeck_coefficient_at_that_power_factor_microvolt_per_K": {"300 K": 135, "600 K": 142, "900 K": 146}, "gap_of_these_bands_eV": 2.44}, "ground_state": {"method": "r²SCAN+rVV10", "program": "dft", "energy_above_hull_meV_per_atom": 9, "magnetic_order": "none"}, "notes_on_the_results": {"notes": ["The bands have a gap of 2.44 eV, against a gap of 2.57 eV without spin–orbit coupling.", "Within 0.3 eV of their top, the valence bands have maxima at Γ (one valley, shared by 2 bands).", "The sums count the calculated bands' states within 1.2 eV of the band edges, with BoltzTraP2's limit on the Fermi function's argument (fd._FD_XMAX) set to 60. For the second set, our script finds the mean squared velocity at each energy in bins of 0.005 meV, on up to eight randomly shifted k-meshes.", "BoltzTraP2 interpolated the bands from 490 k-points that symmetry leaves distinct, and misses further points near the edges by about 1 meV. The crystal's lattice planes lie up to 10.6 Å apart, so each k-point near a band edge was put on a line of 12 across the zone, at right angles to those planes. As a check, the sums were repeated with lines of half as many, and with a Fourier series that is smoother from one line to the next, each time with other random shifts. That changes the given tables of Seebeck coefficients and conductivities by 5% or less, with a coefficient's size taken as at least 86 μV/K and at most 500. Any that it changes by over 5%, or doesn't give, is null, as is an axis's coefficient wherever its conductivity is. So is any mass or power factor that rests on one, or itself changes by over 10%, or whose best doping isn't settled."]}, "run_times": {"this_property": ["r²SCAN single point, 2 runs (6 atoms): 5 s (81 k-points) and 7 s (243 k-points) on 4 vCPUs (AMD EPYC).", "r²SCAN single point with band energies, 2 runs (6 atoms, 81 k-points): 6 s (bands at 11 k-points) and 12 s (bands at 58 k-points) on 4 vCPUs (AMD EPYC).", "r²SCAN+SOC single point with band energies, 3 runs (6 atoms, 81 k-points): from 8 s (bands at 31 k-points) to 18 s (bands at 113 k-points) on 16 vCPUs (AMD EPYC), summing to 42 s.", "r²SCAN+SOC single point with band energies, 2 runs (6 atoms, 81 k-points, bands at 148 k-points): 2.4 to 3.0 min each on 4 vCPUs (Intel Xeon).", "BoltzTraP2, band interpolation and Boltzmann transport, 3 runs (6 atoms, 9 bands): from 13 s (397 irreducible k-points) to 18 s (490 irreducible k-points) on 4 vCPUs, summing to 49 s.", "BoltzTraP2, band interpolation and search for valleys (6 atoms, 9 bands, 200 irreducible k-points): 3 s on 4 vCPUs (AMD EPYC).", "Together these used 38 vCPU-minutes."]}}